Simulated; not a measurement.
{"formula": "RbK3Na2Br6", "space_group": "C2/m", "property": "spin–orbit splittings at the band edges", "method": {"name": "r²SCAN with spin–orbit coupling", "program": "dft", "known_error": "In our tests on 11 semiconductors with no atom heavier than tellurium, r²SCAN's split-off energies were typically 5% under the measured ones (in Carrier and Wei, arXiv:cond-mat/0403409), while its gaps are usually too narrow, and its spin splittings have had only one test against measurement (Sakano et al., arXiv:1205.3005)."}, "notes": ["The bands, and so the gap, were made self-consistent with spin–orbit coupling, with no atom moved.", "The crystal has an inversion, which with time reversal keeps every level twofold, so no band's spins are split.", "The remaining notes are on the crystal's structure and ground state.", "The gap of a halide in r²SCAN+rVV10 is typically 25 to 35% too narrow, by our tests."], "caution": "Some of these results are doubtful; see the notes after them.", "values": {"r²SCAN_gap_without_the_coupling_eV": 4.95, "r²SCAN_gap_with_the_coupling_eV": 4.79, "valence_top_at": "Γ", "conduction_bottom_at": "Γ", "valence_spin_splitting_meV": 0, "valence_spin_splitting_coefficient_α_eV_Å": 0, "conduction_spin_splitting_meV": 0, "conduction_spin_splitting_coefficient_α_eV_Å": 0}, "structure": {"cell": {"a": 19.684, "b": 4.513, "c": 9.103, "beta": 103.32}, "sites": [["Rb", "2a", 0, 0, 0], ["K", "2c", 0, 0, 0.5], ["K", "4i", 0.3367, 0, 0.1693], ["Na", "4i", 0.3287, 0, 0.6586], ["Br", "4i", 0.1715, 0, 0.1053], ["Br", "4i", 0.172, 0, 0.5702], ["Br", "4i", 0.49, 0, 0.7346]], "relaxed_in": "r²SCAN+rVV10", "starting_structure": "a calculated one from the Alexandria database"}, "ground_state": {"method": "r²SCAN+rVV10", "program": "dft", "energy_above_hull_meV_per_atom": 29, "magnetic_order": "none"}, "notes_on_the_results": {"notes": ["Without the coupling, the valence edge at Γ has three levels within 16 meV. With it, the second pair of levels there lies 10 meV lower than the first, and the third 257 meV lower. The closest fit to one threefold level has a split-off energy of 252 meV. That doesn't count as a value, since without the coupling another level lies only 220 meV beyond them, and may be among those pairs.", "Without the coupling, the conduction edge isn't a threefold level that lies clear of the other bands, so it gets no split-off energy."]}, "run_times": {"this_property": ["r²SCAN single point, 2 runs (12 atoms): 13 s (24 k-points) and 37 s (108 k-points) on 4 vCPUs (Intel Xeon).", "r²SCAN single point with band energies (12 atoms, 24 k-points, bands at 78 k-points): 14 s on 16 vCPUs (Intel Xeon).", "r²SCAN single point with band energies (12 atoms, 24 k-points, bands at 5 k-points): 11 s on 4 vCPUs (Intel Xeon).", "r²SCAN+SOC single point with band energies (12 atoms, 24 k-points, with a search for the band edges over many further k-points): 14 s on 16 vCPUs (Intel Xeon).", "Together these used 12 vCPU-minutes."]}}